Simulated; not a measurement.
{"formula": "Fe3NbV2(PO4)6", "space_group": "R3", "property": "magnetic ground state among collinear orders", "method": {"name": "r²SCAN+U (U = 2.5 eV on Fe and 1 eV on V)", "program": "dft", "known_error": "On oxides and halides with a U in our tests, it told rightly whether a magnet has a net moment or is an antiferromagnet in 158 of 184, missed measured ordered moments by 0.3 μB on average, and gave an order to 10 of 11 that really have none. Its competing phases and elements may have used any of our builds. Put on one zero, their energies agreed within 0.13 meV per atom in nine of ten, but about one magnetic run in fifty ended in another state."}, "notes": ["The moments are spins alone, and a site's is that within a sphere whose radius is about 0.4 of its atom's shortest bond.", "A label such as Fe1 counts that element's sites, in the structure's order.", "In our tests on oxides, the gap in r²SCAN with a U missed measured ones by 0.5 eV on average, and was about as often too wide as too narrow."], "caution": "Some of these results are doubtful; see the notes after them.", "structure": {"cell": {"a": 8.615, "c": 20.701}, "sites": [["Fe", "3a", 0, 0, 0], ["Fe", "3a", 0, 0, 0.2115], ["Fe", "3a", 0, 0, 0.4976], ["Nb", "3a", 0, 0, 0.7111], ["V", "3a", 0, 0, 0.3555], ["V", "3a", 0, 0, 0.8568], ["P", "9b", -0.0002, 0.2982, 0.6019], ["P", "9b", 0.0039, 0.7107, 0.1051], ["O", "9b", 0.0114, 0.1944, 0.6626], ["O", "9b", 0.0113, 0.8305, 0.7774], ["O", "9b", 0.0219, 0.1866, 0.2808], ["O", "9b", 0.1359, 0.6664, 0.8332], ["O", "9b", 0.1393, 0.4662, 0.2095], ["O", "9b", 0.1447, 0.6795, 0.7111], ["O", "9b", 0.1659, 0.4854, 0.5973], ["O", "9b", 0.1685, 0.6872, 0.0968]], "relaxed_in": "r²SCAN+U (U = 2.5 eV on Fe and 1 eV on V)", "starting_structure": "a calculated one from the Alexandria database"}, "values": {"magnetic_order": "ferrimagnetic", "kind_of_order_is_decided_in_this_method": true, "net_moment_μB_per_formula_unit": 5.0, "magnetisation_T": 0.13, "site_moments_μB": {"Fe1": -3.99, "Fe2": 4.0, "Fe3": 4.01, "V1": -2.25, "V2": 2.26, "O3": 0.05, "O4": 0.08, "O5": 0.07, "O6": -0.08, "O7": -0.04, "O8": 0.05}, "list_of_orders": [{"order": "the ground state's order (spins opposed in all of the Fe3–V1 pairs at 3.00 Å, all of the Fe1–Fe2 pairs at 4.37 Å and none of the Fe2–V2 pairs at 4.99 Å)", "energy_meV_per_magnetic_atom": -40}, {"order": "spins opposed in all of the Fe3–V1 pairs at 3.00 Å, all of the Fe1–Fe2 pairs at 4.37 Å and 1/3 of the Fe2–V2 pairs at 4.99 Å", "energy_meV_per_magnetic_atom": -38}, {"order": "spins opposed in all of the Fe3–V1 pairs at 3.00 Å, all of the Fe1–Fe2 pairs at 4.37 Å and all of the Fe2–V2 pairs at 4.99 Å", "energy_meV_per_magnetic_atom": -37}, {"order": "Fe opposed to V (spins opposed in all of the Fe3–V1 pairs at 3.00 Å, none of the Fe1–Fe2 pairs at 4.37 Å and all of the Fe2–V2 pairs at 4.99 Å)", "energy_meV_per_magnetic_atom": -34}, {"order": "parallel spins", "energy_meV_per_magnetic_atom": 0}]}, "ground_state": {"method": "r²SCAN+U", "program": "dft", "energy_above_hull_meV_per_atom": 59}, "notes_on_the_results": {"notes": ["By their coarse meshes of k-points, the list's energies can be several meV off.", "Spins are opposed in all of the Fe3–V1 pairs at 2.94 Å and in all of the Fe1–V2 pairs at 2.96 Å.", "This is the lowest state found from 44 collinear starts. The list's distances and energies, per Fe or V atom, are from rougher runs with fewer k-points, on the structure relaxed from parallel spins. With the two compared states relaxed and with the full k-points, this state lies 45 meV per Fe or V atom below parallel spins. The list leaves out further states, from −37 up."]}}